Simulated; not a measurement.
{"material": "amorphous SiO₂/largely crystalline HfO₂ with an oxide layer of 75% Ag and 25% Mo", "family": "dipole layers between amorphous silica and largely crystalline hafnia", "design": {"dopant": "Mo", "codopant": "Ag", "share": 75}, "added_cations_1e14_per_cm2": {"Ag": 5.44, "Mo": 1.81}, "method": "Learned potentials made this structure. NEP89 quenched the two films, and PET-MAD relaxed them, and then, with every mass set to 25 u, melted the middle of the stack at 5000 K, held it at 3200 K for 4.5 ps, cooled it to 1400 K in 9 ps and then to 100 K, and relaxed it. r²SCAN at 500 eV (PAW, Γ point, dipole correction) then relaxed it for up to 12 steps, towards 0.12 eV/Å. Atoms tagged 0 stayed where the potentials put them, and those tagged 2 moved as one body. The undoped stacks' and crystalline oxides' values were calculated beforehand in the DFT code, with the same PAW files. A threshold shift is the vacuum step of a blank, which is the same stack with a layer of HfO₂, less this stack's.", "check_against_measurements": "This method missed its check: for six elements, differences between mean shifts were 0.32 V off, where 0.25 was allowed and predicting no change gives 0.44. That supports a large change's direction, and not its size. The other quantities are unchecked. No measured shift was compared for Ag. No measured shift was compared for Mo.", "limits": "There is no silicon channel, gate metal or fixed charge, and the layer was put at the interface by hand. The potentials have no explicit long-range electrostatics. PET-MAD's energies favour large dipoles more than r²SCAN's do, so it probably exaggerates differences between layers. The slab's free faces can set its gap. The melt's height is fixed by an assumed volume for each oxide, which the added thickness mostly repeats.", "note": "This is one small glass. Its step scatters from glass to glass by 0.6 to 1.2 V, depending on the layer, so only the mean of many is a prediction. A state's shares are as the DFT code divides it among the atoms, and another division would give other shares.", "zero_of_the_shifts": "The blank only adds HfO₂ to HfO₂, which should shift nothing, yet its vacuum step lies 0.26 ± 0.05 V from that of the stack with no layer, for an unknown cause. So the zero of these shifts is unsure by about that much, and those from the blank were mostly more negative than the measured ones.", "threshold_shift_of_all_cells_V": {"mean": -0.892, "standard_error": 0.084, "cells": 124, "mean_from_the_stack_with_no_layer": -0.617}, "r2SCAN": {"vacuum_step_hafnia_less_silica_eV": -1.593, "slab_gap_eV": 0.989, "highest_filled_state_shares": {"O": 0.93, "Si": 0.06, "Hf": 0.0, "Ag": 0.0, "Mo": 0.0}, "lowest_empty_state_shares": {"O": 0.4, "Si": 0.01, "Hf": 0.04, "Ag": 0.01, "Mo": 0.54}, "threshold_shift_V": 0.594, "largest_force_left_eV_per_angstrom": 0.064, "dopants": {"Ag": {"effective_coordination_number": 3.22, "oxygen_bond_angstrom": 2.331, "share_of_its_oxygens_on_Si": 0.47, "share_of_its_oxygens_on_Hf": 0.73}, "Mo": {"effective_coordination_number": 3.94, "oxygen_bond_angstrom": 1.764, "share_of_its_oxygens_on_Si": 0.12, "share_of_its_oxygens_on_Hf": 0.75}}, "Si_O_Si_bridges": 42, "oxygens_on_one_Si": 12, "O_O_bonds": 0}, "structure_from_the_learned_potentials": {"cell_angstrom": [10.5, 10.5, 29.0], "elements": "O O Si Si Si Si O Si O O O Si O O O O O O O O Si Si Si Si O O O O O O O Si O O O O O O Si O Si O O O Si Si Si Si O O Si Si Si O O O Si O O O O O O Si Si Si O O O O O O Hf O O O Hf O Hf O O Hf Hf O Hf O O O O Hf O Hf Hf O O O O O O O O O O O O O O O O Hf O O Hf Hf O Hf O O O O Hf Hf Hf O Hf Hf Hf Hf O O O O O O Hf O O O O Hf Hf O O Hf Ag Mo O Ag Ag Ag O Ag O Mo O O Ag O O O O", "tags": "01000011111001110101001001000010001001101101101111101111101100010011000011211122222122212221112211222121211111121222211212121221121122211211212111111111111111111", "positions_angstrom": [[1.488, 1.186, 6.852], [3.446, 0.916, 10.198], [5.208, 3.607, 6.196], [2.001, 6.512, 8.417], [0.108, 1.765, 7.547], [2.524, 10.424, 6.626], [8.882, 3.111, 11.082], [5.966, 1.062, 11.604], [0.854, 2.952, 11.411], [1.622, 3.144, 13.983], [5.365, 2.495, 11.201], [10.142, 4.735, 7.846], [2.964, 9.984, 8.145], [8.294, 7.77, 12.981], [5.244, 9.359, 9.566], [6.857, 1.43, 12.957], [0.076, 7.246, 5.053], [8.603, 5.868, 11.208], [6.92, 10.474, 6.065], [7.154, 10.078, 15.043], [5.449, 0.636, 6.399], [6.545, 5.991, 6.338], [2.05, 2.736, 12.474], [3.738, 6.014, 6.061], [5.057, 3.62, 7.813], [6.825, 4.228, 9.92], [7.717, 6.801, 5.582], [5.443, 2.107, 5.719], [2.614, 6.814, 5.228], [1.752, 9.341, 5.694], [2.082, 7.21, 9.86], [5.653, 4.68, 8.876], [9.348, 0.839, 7.037], [1.266, 7.563, 7.421], [5.784, 5.144, 16.363], [9.539, 5.99, 7.026], [3.376, 6.123, 7.646], [2.321, 9.312, 11.389], [8.34, 4.456, 10.382], [9.103, 8.836, 6.167], [3.214, 0.128, 11.644], [0.045, 1.84, 9.175], [10.342, 3.314, 7.066], [6.96, 0.409, 10.51], [4.742, 3.996, 11.45], [9.23, 7.217, 5.982], [1.884, 3.966, 15.33], [6.299, 6.52, 17.015], [4.497, 4.822, 10.027], [9.138, 4.554, 9.026], [10.101, 1.976, 10.789], [4.172, 0.146, 9.024], [1.47, 7.918, 11.218], [5.471, 4.824, 12.598], [7.631, 8.293, 10.495], [10.306, 7.954, 11.092], [8.736, 7.548, 11.432], [7.96, 9.428, 8.262], [9.936, 0.642, 11.552], [4.787, 0.039, 12.139], [6.523, 4.466, 5.77], [3.907, 4.44, 5.633], [3.986, 0.092, 5.879], [6.926, 9.491, 9.629], [1.427, 7.761, 5.804], [8.323, 10.082, 6.835], [3.217, 3.726, 11.987], [1.823, 6.936, 12.445], [5.176, 6.732, 5.871], [1.083, 5.178, 8.457], [6.45, 5.825, 7.988], [5.37, 0.556, 8.018], [4.14, 1.2, 19.678], [9.163, 8.799, 16.725], [7.53, 4.202, 22.125], [0.558, 0.955, 15.577], [9.398, 5.255, 16.906], [9.281, 5.908, 20.204], [7.531, 7.983, 23.504], [0.536, 6.737, 21.923], [4.031, 4.208, 22.135], [5.781, 5.319, 22.408], [4.029, 7.986, 23.51], [9.447, 0.366, 20.278], [5.781, 0.075, 22.417], [0.531, 4.207, 22.134], [9.28, 1.437, 23.897], [3.74, 10.452, 18.114], [2.28, 1.442, 23.904], [4.03, 2.738, 23.528], [5.781, 1.439, 23.894], [0.639, 6.77, 19.832], [7.474, 6.73, 19.819], [1.654, 8.855, 16.609], [2.281, 9.134, 23.941], [2.281, 3.887, 23.947], [3.742, 4.879, 18.202], [5.211, 2.517, 18.558], [9.277, 3.883, 23.946], [0.534, 9.461, 22.124], [4.023, 1.489, 21.941], [7.731, 6.14, 17.816], [2.279, 6.692, 23.888], [2.378, 5.455, 15.151], [7.529, 1.485, 21.939], [8.684, 1.954, 14.977], [7.688, 8.574, 19.364], [5.819, 5.614, 20.313], [0.499, 0.432, 18.14], [1.838, 4.073, 18.308], [0.534, 5.727, 18.103], [4.019, 6.737, 21.924], [9.069, 9.699, 18.514], [0.533, 7.984, 23.509], [5.783, 9.13, 23.936], [2.281, 0.08, 22.422], [7.531, 9.457, 22.118], [2.215, 0.152, 20.252], [5.389, 7.099, 18.249], [4.029, 9.462, 22.125], [2.033, 9.462, 18.491], [0.53, 2.738, 23.529], [4.84, 3.515, 16.96], [9.282, 6.687, 23.876], [0.615, 1.497, 19.882], [9.281, 5.318, 22.408], [2.28, 5.324, 22.413], [4.031, 6.281, 19.612], [5.65, 0.224, 20.343], [5.784, 3.884, 23.947], [0.524, 3.88, 16.282], [0.018, 2.986, 18.663], [5.779, 6.69, 23.875], [0.532, 1.489, 21.942], [7.531, 2.736, 23.525], [0.181, 8.546, 19.175], [2.424, 2.601, 19.496], [9.279, 9.128, 23.934], [8.499, 3.595, 16.957], [8.39, 8.205, 15.01], [9.282, 0.074, 22.417], [2.169, 5.335, 20.185], [7.529, 6.731, 21.921], [9.786, 2.025, 16.912], [7.205, 5.608, 13.591], [1.088, 9.792, 15.159], [2.873, 3.199, 16.464], [3.788, 6.044, 13.444], [7.351, 1.721, 19.606], [0.776, 5.179, 11.517], [2.636, 7.738, 19.349], [0.563, 6.528, 14.266], [8.354, 0.887, 17.62], [7.112, 1.297, 14.721], [6.559, 7.67, 15.917], [10.282, 8.928, 14.287], [5.325, 9.402, 17.004], [5.83, 2.178, 15.619], [8.963, 6.231, 15.244], [2.493, 9.788, 14.223], [2.474, 1.204, 12.56]]}, "structure_after_r2SCAN": {"cell_angstrom": [10.5, 10.5, 29.0], "elements": "O O Si Si Si Si O Si O O O Si O O O O O O O O Si Si Si Si O O O O O O O Si O O O O O O Si O Si O O O Si Si Si Si O O Si Si Si O O O Si O O O O O O Si Si Si O O O O O O Hf O O O Hf O Hf O O Hf Hf O Hf O O O O Hf O Hf Hf O O O O O O O O O O O O O O O O Hf O O Hf Hf O Hf O O O O Hf Hf Hf O Hf Hf Hf Hf O O O O O O Hf O O O O Hf Hf O O Hf Ag Mo O Ag Ag Ag O Ag O Mo O O Ag O O O O", "tags": "01000011111001110101001001000010001001101101101111101111101100010011000011211122222122212221112211222121211111121222211212121221121122211211212111111111111111111", "positions_angstrom": [[1.488, 1.186, 6.852], [3.484, 0.902, 10.228], [5.208, 3.607, 6.196], [2.001, 6.512, 8.417], [0.108, 1.765, 7.547], [2.524, 10.424, 6.626], [8.928, 3.102, 11.084], [6.037, 1.002, 11.631], [0.922, 2.899, 11.4], [1.68, 3.05, 13.976], [5.47, 2.455, 11.266], [10.142, 4.735, 7.846], [2.964, 9.984, 8.145], [8.396, 7.716, 12.978], [5.255, 9.35, 9.562], [6.966, 1.277, 12.98], [0.076, 7.246, 5.053], [8.612, 5.835, 11.206], [6.92, 10.474, 6.065], [7.411, 9.836, 15.01], [5.449, 0.636, 6.399], [6.545, 5.991, 6.338], [2.11, 2.653, 12.468], [3.738, 6.014, 6.061], [5.057, 3.62, 7.813], [6.842, 4.198, 9.898], [7.717, 6.801, 5.582], [5.443, 2.107, 5.719], [2.614, 6.814, 5.228], [1.752, 9.341, 5.694], [2.115, 7.185, 9.859], [5.653, 4.68, 8.876], [9.348, 0.839, 7.037], [1.266, 7.563, 7.421], [6.071, 4.875, 16.388], [9.539, 5.99, 7.026], [3.376, 6.123, 7.646], [2.358, 9.27, 11.363], [8.355, 4.428, 10.379], [9.103, 8.836, 6.167], [3.268, 0.066, 11.656], [0.058, 1.838, 9.172], [10.342, 3.314, 7.066], [7.004, 0.37, 10.507], [4.819, 3.95, 11.476], [9.23, 7.217, 5.982], [2.128, 3.799, 15.316], [6.581, 6.259, 17.03], [4.519, 4.774, 10.055], [9.144, 4.55, 9.023], [10.132, 1.942, 10.793], [4.172, 0.146, 9.024], [1.48, 7.893, 11.203], [5.564, 4.824, 12.585], [7.643, 8.254, 10.493], [10.327, 7.914, 11.044], [8.763, 7.504, 11.414], [7.96, 9.428, 8.262], [9.96, 0.619, 11.557], [4.842, -0.016, 12.143], [6.523, 4.466, 5.77], [3.907, 4.44, 5.633], [3.986, 0.092, 5.879], [6.941, 9.46, 9.627], [1.427, 7.761, 5.804], [8.323, 10.082, 6.835], [3.309, 3.632, 12.032], [1.827, 6.902, 12.424], [5.176, 6.732, 5.871], [1.083, 5.178, 8.457], [6.45, 5.825, 7.988], [5.37, 0.556, 8.018], [4.391, 0.935, 19.678], [9.409, 8.496, 16.729], [7.777, 3.926, 22.127], [0.854, 0.699, 15.584], [9.659, 5.02, 16.826], [9.533, 5.622, 20.228], [7.778, 7.707, 23.506], [0.782, 6.46, 21.924], [4.277, 3.932, 22.136], [6.028, 5.043, 22.41], [4.275, 7.71, 23.512], [9.697, 0.09, 20.273], [6.028, -0.202, 22.418], [0.777, 3.931, 22.136], [9.527, 1.161, 23.899], [3.997, 10.193, 18.115], [2.526, 1.166, 23.906], [4.277, 2.462, 23.53], [6.027, 1.163, 23.896], [0.884, 6.496, 19.833], [7.732, 6.433, 19.82], [1.958, 8.622, 16.569], [2.527, 8.858, 23.943], [2.527, 3.61, 23.949], [3.975, 4.615, 18.191], [5.451, 2.277, 18.577], [9.524, 3.606, 23.948], [0.78, 9.185, 22.126], [4.27, 1.213, 21.943], [8.025, 5.881, 17.806], [2.526, 6.416, 23.89], [2.585, 5.298, 15.133], [7.776, 1.208, 21.941], [8.958, 1.698, 14.947], [7.977, 8.274, 19.381], [6.064, 5.327, 20.32], [0.77, 0.151, 18.143], [2.067, 3.816, 18.302], [0.737, 5.47, 18.114], [4.265, 6.461, 21.926], [9.339, 9.407, 18.51], [0.779, 7.708, 23.511], [6.029, 8.854, 23.938], [2.527, -0.196, 22.424], [7.777, 9.181, 22.12], [2.474, -0.125, 20.251], [5.673, 6.813, 18.275], [4.276, 9.185, 22.126], [2.298, 9.185, 18.479], [0.777, 2.461, 23.531], [5.092, 3.264, 16.965], [9.528, 6.411, 23.878], [0.87, 1.214, 19.874], [9.527, 5.042, 22.41], [2.527, 5.048, 22.415], [4.282, 5.999, 19.604], [5.889, -0.058, 20.341], [6.03, 3.608, 23.949], [0.824, 3.653, 16.338], [0.265, 2.704, 18.669], [6.025, 6.414, 23.877], [0.779, 1.213, 21.944], [7.777, 2.459, 23.527], [0.454, 8.275, 19.169], [2.675, 2.326, 19.459], [9.526, 8.851, 23.936], [8.793, 3.352, 16.916], [8.599, 7.994, 14.993], [9.529, -0.202, 22.419], [2.406, 5.056, 20.18], [7.776, 6.455, 21.922], [10.044, 1.76, 16.897], [7.365, 5.33, 13.646], [1.368, 9.543, 15.122], [3.169, 2.99, 16.361], [3.838, 6.138, 13.258], [7.602, 1.462, 19.607], [0.878, 5.107, 11.476], [2.896, 7.458, 19.34], [0.709, 6.223, 14.268], [8.64, 0.61, 17.61], [7.371, 1.065, 14.709], [6.801, 7.425, 15.941], [10.535, 8.677, 14.304], [5.6, 9.143, 17.047], [6.131, 1.912, 15.689], [9.11, 5.97, 15.157], [2.74, 9.551, 14.13], [2.511, 1.116, 12.589]]}, "run_times": ["melt and quench of 2 cells with the learned potential PET-MAD, 64 runs (161 atoms): 1,907 to 6,423 s each on 4 vCPUs (AMD EPYC, Intel Xeon).", "r²SCAN relaxation, 124 runs (161 atoms): 119 to 1,151 s each on 16 vCPUs (AMD EPYC, Intel Xeon).", "HSE06 single point, 4 runs (161 atoms): 482 to 932 s each on 16 vCPUs (AMD EPYC, Intel Xeon)."]}